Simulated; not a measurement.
{"formula": "Sc3Zn2", "space_group": "P4/mmm", "property": "a calculation that gave no result", "of": {"calculation": "the spins' linear response", "settings": {"transition": "Curie", "functional": "r2SCAN"}}, "method": {"name": "the spins' linear response, for the crystal as relaxed in r²SCAN", "program": "dft"}, "notes": ["The remaining notes are on the crystal's structure and ground state.", "r²SCAN can give a metal moments that are too large, or that the real one lacks, and can choose the wrong order."], "caution": "The crystal's structure or ground state is in some doubt; see the notes after the results.", "structure": {"cell": {"a": 3.329, "c": 17.935}, "sites": [["Sc", "1a", 0, 0, 0], ["Sc", "1d", 0.5, 0.5, 0.5], ["Sc", "2g", 0, 0, 0.1856], ["Sc", "2g", 0, 0, 0.3721], ["Zn", "2h", 0.5, 0.5, 0.0931], ["Zn", "2h", 0.5, 0.5, 0.2796]], "relaxed_in": "r²SCAN", "starting_structure": "a calculated one from the Alexandria database"}, "ground_state": {"method": "r²SCAN", "program": "dft", "energy_above_hull_meV_per_atom": 29, "magnetic_order": "ferromagnetic", "kind_of_order_is_decided_in_this_method": false}, "notes_on_the_results": {"notes": ["The calculation in r²SCAN gave no ordering temperature. The response couldn't be completed, as happens where a moment dies on the finer mesh or the state is unstable, so there are no values.", "The remaining notes are on the crystal's structure and ground state.", "The magnetic order is undecided, since the lowest states are too close to rank with confidence."]}, "run_times": {"this_calculation": ["r²SCAN single point (10 atoms, 64 k-points, spin-polarised, light settings): 13 s on 4 vCPUs (AMD EPYC).", "r²SCAN single point with exchange couplings, stopped by an error (10 atoms, 675 k-points, spin-polarised): 52 s on 16 vCPUs (AMD EPYC).", "Together these used 15 vCPU-minutes."]}}